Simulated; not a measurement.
{"material": "amorphous In₉₂Zn₈ oxide", "nominal_atomic_percent": {"In": 37.4, "O": 59.35, "Zn": 3.25}, "how_its_cells_were_made": "The learned potential PET-MAD-S 1.6 cooled 6 melts of about 102 atoms (starting temperature 3200 to 3500 K) at 75 to 680 K/ps, with its pressure corrected to DFT's, to 45% of their starting temperature, and then to 300 K in a few ps. VASP, in r²SCAN+rVV10 without spin, then relaxed each glass's atoms and volume at 0 K. Springs kept the hot anions from pairing. So fast a quench leaves more disorder than a real glass has, and the composition may really crystallise or unmix.", "cells": 6, "density": {"method": "The volume that VASP's r²SCAN+rVV10 gave after the learned potential's quench.", "known_error": "It was 4% from the measured density (root mean square) in 45 oxide glasses and dense films.", "g_per_cm3": 6.78}, "thermal_conductivity": {"method": "Calculated by the harmonic theory of Allen and Feldman, in r²SCAN+rVV10 without spin, by our plane-wave PAW DFT code. That relaxed each cell's atoms again at its volume, to 0.003 eV/Å, and found its force constants by perturbation theory, at 500 eV and Γ. They were interpolated to 4×4×4 wavevectors, with the long-ranged forces of the Born charges. A mode's diffusivity sums its couplings to the others by the heat flux, and we gave that sum's delta function a Gaussian's standard deviation of 0.94 to 0.98 meV, which is four spacings of the lower half of the modes. The modes have Bose–Einstein statistics, and the structure is frozen at every temperature. Anharmonicity, the long free paths of sound waves, any electrons' heat and a film's interfaces are left out.", "known_error": "It usually reads low, and it failed its check on films. For about 55 bulk oxide glasses at room temperature, it gave a median 0.8 of the measured value, and 0.65 to 1.1 for eight in ten. About a quarter of those were measured as diffusivities, which we multiplied by our own heat capacities. For 19 oxide and nitride films the median was 0.8 too, but that range was 0.5 to 1.6, and it predicted the changes between one laboratory's films no better than assuming none. In–Zn and In–Ga–Zn oxides read 0.45 to 0.75, and no oxide of Hf or Zr could be checked. Other temperatures are nearly unchecked, and the cold values can be much lower still, as Si₃N₄'s was at 100 K.", "numerical_tests": "In tests on three to fourteen oxide cells each, other k-points, a higher cutoff or HSE06 moved the value at 300 K by under 2%. Twice the atoms moved Al₂O₃'s by 2%, and SiO₂'s by −1 ± 8%. VASP's force constants, with our own sum, agreed within 3% in two cells.", "cautions": ["Some of these results are doubtful; see the notes after them."], "at_300_k_w_per_m_k": 0.789, "its_standard_error_over_the_cells": 0.01, "by_cell_at_300_k_w_per_m_k": {"1": 0.753, "2": 0.83, "3": 0.775, "4": 0.814, "5": 0.786, "6": 0.775}, "thermal_diffusivity_at_300_k_mm2_per_s": 0.318, "by_temperature_w_per_m_k": {"100 K": 0.45, "150 K": 0.587, "200 K": 0.682, "250 K": 0.746, "300 K": 0.789, "400 K": 0.841, "500 K": 0.868, "600 K": 0.884}, "notes_on_the_results": {"cautions": ["In cell 1, the Bragg reflections are near or over our limit for a glass, so there may be some crystalline order."]}}, "minimum_thermal_conductivity": {"method": "Cahill and Pohl's formula, for comparison, with the speeds of sound from Voigt's averages of VASP's r²SCAN+rVV10 elastic constants. For those a learned potential proposed how the ions follow a strain.", "known_error": "For about 75 oxides and nitrides, the value at 300 K was a median 1.0 times the measured one, and 0.7 to 1.6 for eight in ten. Such cells' Young's moduli average about a fifth under the measured ones, so the speeds are probably a tenth low.", "longitudinal_and_transverse_speeds_km_per_s": [4.85, 2.39], "at_300_k_w_per_m_k": 0.86, "at_high_temperature_w_per_m_k": 0.95}, "thermodynamics": {"method": "Our harmonic sums over the same r²SCAN+rVV10 modes of our DFT code, at constant volume.", "known_error": "They weren't checked against measurements. They leave out anharmonicity, expansion, the glass transition and the configurational entropy.", "heat_capacity_j_per_g_k": {"100 K": 0.169, "150 K": 0.243, "200 K": 0.299, "250 K": 0.338, "300 K": 0.366, "400 K": 0.4, "500 K": 0.419, "600 K": 0.43}, "vibrational_entropy_at_300_k_j_per_k_and_mole_of_atoms": 22.9, "zero_point_energy_mev_per_atom": 59.1}, "vibrations": {"method": "Our sums over the same harmonic r²SCAN+rVV10 modes and Allen–Feldman diffusivities of our DFT code, with the cells pooled. A participation ratio is 1 where all atoms share a mode's energy equally.", "known_error": "They weren't checked against measurements. In four cells of various glasses, VASP's wavenumbers agreed within about 5 cm⁻¹ (root mean square). So small a cell describes the lowest band poorly, and overstates a localised mode's participation ratio.", "columns": ["per cent of the modes", "their mean diffusivity in mm²/s", "per cent of the conductivity at 300 K", "their mean participation ratio at Γ", "per cent of the infrared intensity at Γ, by the Born charges of every cell"], "by_wavenumber_per_cm": {"0 to 50": [2.3, 0.765, 7.0, 0.21, 0.4], "50 to 100": [10.2, 0.456, 18.0, 0.29, 1.3], "100 to 150": [12.9, 0.413, 20.3, 0.32, 2.5], "150 to 200": [10.0, 0.367, 13.6, 0.34, 4.0], "200 to 250": [8.2, 0.234, 6.9, 0.33, 5.7], "250 to 300": [6.8, 0.187, 4.3, 0.29, 11.0], "300 to 350": [6.9, 0.224, 5.0, 0.27, 13.0], "350 to 400": [7.1, 0.28, 6.0, 0.28, 17.8], "400 to 450": [7.1, 0.294, 5.9, 0.27, 18.7], "450 to 500": [7.0, 0.277, 5.0, 0.28, 9.4], "500 to 550": [6.8, 0.232, 3.7, 0.27, 6.4], "550 to 600": [6.4, 0.192, 2.7, 0.22, 4.5], "600 to 650": [4.9, 0.129, 1.2, 0.14, 3.0], "650 to 700": [2.7, 0.065, 0.3, 0.07, 1.7], "700 to 750": [0.8, 0.018, 0.0, 0.03, 0.6], "750 to 800": [0.1, 0.003, 0.0, null, 0.0]}}, "dielectric_response": {"method": "Perturbation theory in r²SCAN+rVV10 by our DFT code, on a shifted 2×2×2 mesh, with the ions' part from the harmonic modes at Γ. One soft mode can dominate that part in a cell, so these are medians over every cell.", "known_error": "These weren't themselves checked against measurements. In 356 oxide cells both constants were a median 2% above those of a method in VASP, whose static constant erred by about 25% against measured oxides. That one was 1.6 to 1.8 times too high for five of nine films with much La or Zr, and only 0.4 to 0.6 of the four highest measured constants, those of Nb₂O₅, SrTa₂O₆, LaLuO₃ and a bismuth borate.", "electronic_dielectric_constant": 4.58, "static_dielectric_constant": 16.9, "mean_born_charges_e": {"In": 3.25, "O": -2.16, "Zn": 2.14}}, "notes_on_the_results": {"remarks": ["4 of the 6 melts showed Bragg peaks at first, and ended amorphous only when cooled again, faster."]}, "run_times": ["r²SCAN+rVV10 relaxation, perturbation theory with a field and Allen–Feldman sums in our DFT code, 6 runs (101 to 103 atoms): 649 to 861 s each on 16 vCPUs (AMD EPYC, Intel Xeon)."]}